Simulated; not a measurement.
{"formula": "Tl2PuO4", "space_group": "C2/m", "property": "relaxed structure and formation energy", "method": {"name": "r²SCAN+U (U = 1 eV on Pu)", "program": "dft", "known_error": "On 18 oxides and halides of Np and Pu in our tests, each left out of the fit of its elements' energies, it missed measured formation enthalpies by 0.04 eV per atom on average, but, partly against estimated enthalpies, it put some halides 0.05 to 0.27 too low."}, "notes": ["A learned potential took the relaxation's first steps, and DFT finished it. No distortion of lower symmetry was looked for, except any that an order of spins or orbitals brings, so the crystal may be unstable against one.", "The values with spin–orbit coupling rest on a further run, with no atom moved and the spins started along c. All the others leave it out.", "The hull is built from a list of measured and predicted phases of these elements, in the same method. Most of those were relaxed by a learned potential and then loosely by DFT, which in a few left the potential's cell as it was.", "The energies of the metals with a U, and of O₂, F₂ and Cl₂, each have a shift that is fitted to measured formation enthalpies.", "The density takes Pu's mass number as 244.", "A label such as O1 counts that element's sites, in the structure's order.", "The formation energy is relative to hcp Tl, Pu's fitted energy and O₂'s fitted energy.", "The moments on plutonium are the spins alone, without the orbital moment, which opposes the spin and is usually as large or larger. The real moments on plutonium, and their order, may be quite different, or they may vanish.", "Plutonium has no stable isotope, so this crystal is radioactive.", "Its gap is called direct or indirect in the zone of the magnetic cell, which is twice as large as the crystal's primitive cell and folds its bands.", "The formation energy isn't corrected for spin–orbit coupling.", "In our tests on NpO₂ and PuO₂, the gap in r²SCAN+U was 0.9 to 1.4 eV too narrow (against the measured gaps in McCleskey et al., J. Appl. Phys. 113, 013515, 2013).", "r²SCAN+U can choose the wrong magnetic order, or give one to a crystal that really has none."], "caution": "Some of these results are doubtful; see the notes after them.", "structure": {"cell": {"a": 6.226, "b": 6.228, "c": 7.314, "beta": 110.97}, "sites": [["Tl", "4i", 0.3741, 0, 0.7159], ["Pu", "2a", 0, 0, 0], ["O", "4e", 0.25, 0.25, 0], ["O", "4i", 0.1017, 0, 0.2691]], "relaxed_in": "r²SCAN+U (U = 1 eV on Pu)", "before_relaxation": {"source": "a calculated one, made by putting other elements into a structure from the Materials Project or the Crystallography Open Database and relaxing it with the learned potential PET-OMat", "space_group": "I4/mmm", "cell": {"a": 4.364, "c": 14.276}, "sites": [["Tl", "4e", 0, 0, 0.3551], ["Pu", "2a", 0, 0, 0], ["O", "4c", 0, 0.5, 0], ["O", "4e", 0, 0, 0.1326]]}}, "values": {"formation_energy_eV_per_atom": -1.879, "energy_above_hull_meV_per_atom": 141, "band_gap_eV": 1.17, "gap_is_direct": true, "least_direct_gap_eV": 1.17, "density_g_per_cm3": 8.99, "volume_Å3_per_atom": 18.92, "magnetic_order": "antiferromagnetic", "kind_of_order_is_decided_in_this_method": true, "net_moment_μB_per_formula_unit": 0.0, "band_gap_with_spin_orbit_eV": 1.1, "dimensions_of_bonding": 3, "is_polar": false, "nearest_neighbours_Å": {"Pu–O": 1.84, "Tl–O": 2.91}, "neighbours": {"Tl": "9 O at 2.91 to 3.23 Å", "Pu": "6 O (2 at 1.84 and 4 at 2.20 Å, the nearest two 180° apart) [PuO₆ octahedron, uneven bonds]", "O1": "2 Pu at 2.20 Å (180° apart) and 4 Tl (2 at 2.91 and 2 at 2.96 Å)", "O2": "1 Pu at 1.84 Å and 5 Tl at 3.00 to 3.23 Å"}, "shortest_distances_of_other_pairs_Å": {"Tl–Pu": 3.63, "Tl–Tl": 3.88}, "lowest_mixture_of_other_formulas": [{"formula": "PuO2", "space_group": "Fm-3m", "share_of_atoms": 0.429, "formation_energy_eV_per_atom": -3.613, "structure_is_from": "the Materials Project"}, {"formula": "Tl4O3", "space_group": "P2_1/m", "share_of_atoms": 0.333, "formation_energy_eV_per_atom": -0.791, "structure_is_from": "the Materials Project"}, {"formula": "Tl2O3", "space_group": "Ia-3", "share_of_atoms": 0.238, "formation_energy_eV_per_atom": -0.872, "structure_is_from": "the Materials Project"}], "energy_above_that_mixture_meV_per_atom": 141}, "notes_on_the_results": {"notes": ["The crystal's relaxation began in space group I4/mmm with 7 atoms in the primitive cell, and didn't keep that symmetry.", "Through its 9 O, Tl shares faces with 5 Tl and 4 Pu, edges with 4 Tl, and corners with 8 Tl and 1 Pu. Through its 6 O, Pu shares faces with 8 Tl, and corners with 2 Tl and 4 Pu (Pu–O–Pu 180°).", "Another structure of this formula, one built by analogy with a form of Tl₂UO₄, in space group I4/mmm, is level with the crystal, and has nearly the same volume.", "Occupations of the f shells' natural orbitals, out of 1 for each spin, with U = 1 eV on Pu: Pu, majority 0.99 × 2, 0.63, 0.32, 0.31, 0.18, 0.16 and minority 0.50, 0.23 × 2, 0.14 × 2, 0.08, 0.01. These 5f orbitals are found without spin–orbit coupling, which would mix them, so the real states are combinations of them.", "The electrons with a U may settle in several states, and this is the lowest that a search found in this cell. The orbitals with a U have less symmetry than the starting structure, and the atoms were free to follow. An order of f orbitals can distort a crystal far more here than it really does."]}, "run_times": {"relaxation_and_ground_state": ["r²SCAN+U single point, 15 runs: from 14 s (7 atoms, 144 k-points, light settings) to 79 s (7 atoms, 288 k-points, spin-polarised) on 4 vCPUs (Intel Xeon), summing to 8.2 min.", "r²SCAN+U single point, 5 runs (spin-polarised, light settings): from 11 s (14 atoms, 72 k-points) to 42 s (28 atoms, 36 k-points) on 16 vCPUs, summing to 1.7 min.", "r²SCAN+U search for the lowest filling of the orbitals, 3 runs (spin-polarised, light settings): from 24 s (14 atoms, 12 k-points) to 2.3 min (7 atoms, 25 k-points) on 4 vCPUs (Intel Xeon), summing to 4.5 min.", "r²SCAN+U relaxation (7 atoms, 147 k-points, spin-polarised, 29 steps): 15 min on 4 vCPUs (Intel Xeon).", "r²SCAN+U relaxation, 3 runs (spin-polarised): from 37 s (7 atoms, 300 k-points, 2 steps) to 65 s (14 atoms, 150 k-points, 5 steps) on 16 vCPUs (Intel Xeon), summing to 2.6 min.", "r²SCAN+U single point with band energies, 2 runs (14 atoms, 150 k-points, spin-polarised): 53 s (bands at 102 k-points) and 54 s (bands at 21 k-points) on 16 vCPUs (Intel Xeon).", "r²SCAN+U single point with band energies (14 atoms, 24 k-points, bands at 12 k-points, spin-polarised): 28 s on 4 vCPUs (Intel Xeon).", "r²SCAN+U+SOC single point with band energies (14 atoms, 24 k-points, bands at 12 k-points): 1.8 min on 16 vCPUs (Intel Xeon).", "Together these used 4.0 vCPU-hours."]}}